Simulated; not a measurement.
{"series": "CH₃OH splitting across Si–CH₃ in amorphous films", "what_changes": "the film", "about": "These values are gathered from the members' own records, and the series may have further members that aren't given here. A pair of members is compared in the methods that have both. The methods disagree on it if two put it in opposite orders, each by more than any stated margin, and it's otherwise too close to tell if one is within that margin. Signs are counted likewise. A percentage is null where the mean size is within the margin. Agreement between methods doesn't show that they're right.", "quantities": [{"quantity": "the lowest top over the free gas, in eV", "methods_and_checks": ["Plane-wave PAW DFT in VASP 6.6.1, at Γ, in periodic amorphous cells with no surface, which a learned potential quenched or annealed and DFT relaxed. The learned potential PET-MAD searched the bonds, and r²SCAN+rVV10 repeated a few. The other methods are single points at its structures. A molecule H–Y splits across a bond M–X, to give M–Y and X–H. It reacts, with no second one to help it, and energies have no zero-point term. A top is a path's highest saddle, and its barrier counts from the lowest minimum found before it, inside the film. A lowest value is among the few bonds that DFT repeated, and a typical one is a mean over about three near the potential's median. Energies over the free gas include the strain of making room in a cell of fixed volume, which a surface would spare, and which can outweigh the bonds' own energies in a dense film or for a large molecule. At a metal, Y usually ends among several cations, of which M is only one and needn't be the nearest, so a film's different bonds can give much the same products. In a silicate X may have no second Si, so that the reaction there cuts no bridge between two Si. These reactions missed our thin check against measurements: the lowest energies of reaction were about 1.1 eV (530%) too low, the measured ones lay between our lowest and typical ones, and one of three orders was wrong. In small molecules all four functionals put such tops about 0.2 eV (15%) under CCSD(T)'s, so their agreement doesn't bound the error. A typical value is also unsure by about 0.2 eV (11 to 27%), from the choice of bonds. In films with a metal, a harder search moved values by up to 0.4 eV (about half their size), and a large molecule's typical ones by far more."], "members": [{"member": "hydrogenated amorphous silicon carbide (SiC:H) with 42% H", "r²SCAN+rVV10": 1.6, "r²SCAN": 2.04, "rev-vdW-DF2": 1.61, "PBE0-D3(BJ)": 1.65}, {"member": "hydrogenated amorphous silicon carbonitride (SiCN:H) with 39% H", "r²SCAN+rVV10": 1.21, "r²SCAN": 1.58, "rev-vdW-DF2": 1.18, "PBE0-D3(BJ)": 1.31}, {"member": "organosilicate glass (SiCOH) with one methyl group to each Si", "r²SCAN+rVV10": 1.43, "r²SCAN": 1.77, "rev-vdW-DF2": 1.47, "PBE0-D3(BJ)": 1.55}, {"member": "organosilicate glass (SiCOH) with one methyl group to three Si", "r²SCAN+rVV10": 1.23, "r²SCAN": 1.55, "rev-vdW-DF2": 1.28, "PBE0-D3(BJ)": 1.35}, {"member": "organosilicate glass (SiCOH) with two methyl groups to three Si", "r²SCAN+rVV10": 1.39, "r²SCAN": 1.7, "rev-vdW-DF2": 1.41, "PBE0-D3(BJ)": 1.5}, {"member": "porous organosilicate glass (SiCOH) with two methyl groups to three Si", "r²SCAN+rVV10": 1.47, "r²SCAN": 1.72, "rev-vdW-DF2": 1.45, "PBE0-D3(BJ)": 1.59}], "agreement": {"margin": 0.1, "all methods": {"on_each_member's_sign": {"agree": 6, "disagree": 0}, "on_each_pair's_order": {"agree": 9, "disagree": 0, "too_close_to_tell": 6}}, "r²SCAN against r²SCAN+rVV10": {"on_each_member's_sign": {"agree": 6, "disagree": 0}, "on_each_pair's_order": {"agree": 11, "disagree": 0, "too_close_to_tell": 4}, "mean_difference": 0.338, "mean_absolute_difference_as_percent_of_the_mean_size": 24.4, "mean_absolute_difference_in_changes_between_members_as_percent_of_their_mean_size": 42.4}, "rev-vdW-DF2 against r²SCAN+rVV10": {"on_each_member's_sign": {"agree": 6, "disagree": 0}, "on_each_pair's_order": {"agree": 11, "disagree": 0, "too_close_to_tell": 4}, "mean_difference": 0.0117, "mean_absolute_difference_as_percent_of_the_mean_size": 2.0, "mean_absolute_difference_in_changes_between_members_as_percent_of_their_mean_size": 21.8}, "PBE0-D3(BJ) against r²SCAN+rVV10": {"on_each_member's_sign": {"agree": 6, "disagree": 0}, "on_each_pair's_order": {"agree": 9, "disagree": 0, "too_close_to_tell": 6}, "mean_difference": 0.103, "mean_absolute_difference_as_percent_of_the_mean_size": 7.4, "mean_absolute_difference_in_changes_between_members_as_percent_of_their_mean_size": 15.5}}}, {"quantity": "the barrier at the bond with the lowest top, in eV", "methods_and_checks": ["Plane-wave PAW DFT in VASP 6.6.1, at Γ, in periodic amorphous cells with no surface, which a learned potential quenched or annealed and DFT relaxed. The learned potential PET-MAD searched the bonds, and r²SCAN+rVV10 repeated a few. The other methods are single points at its structures. A molecule H–Y splits across a bond M–X, to give M–Y and X–H. It reacts, with no second one to help it, and energies have no zero-point term. A top is a path's highest saddle, and its barrier counts from the lowest minimum found before it, inside the film. A lowest value is among the few bonds that DFT repeated, and a typical one is a mean over about three near the potential's median. Energies over the free gas include the strain of making room in a cell of fixed volume, which a surface would spare, and which can outweigh the bonds' own energies in a dense film or for a large molecule. At a metal, Y usually ends among several cations, of which M is only one and needn't be the nearest, so a film's different bonds can give much the same products. In a silicate X may have no second Si, so that the reaction there cuts no bridge between two Si. These reactions missed our thin check against measurements: the lowest energies of reaction were about 1.1 eV (530%) too low, the measured ones lay between our lowest and typical ones, and one of three orders was wrong. In small molecules all four functionals put such tops about 0.2 eV (15%) under CCSD(T)'s, so their agreement doesn't bound the error. A typical value is also unsure by about 0.2 eV (11 to 27%), from the choice of bonds. In films with a metal, a harder search moved values by up to 0.4 eV (about half their size), and a large molecule's typical ones by far more."], "members": [{"member": "hydrogenated amorphous silicon carbide (SiC:H) with 42% H", "r²SCAN+rVV10": 1.5, "r²SCAN": 1.51, "rev-vdW-DF2": 1.39, "PBE0-D3(BJ)": 1.59}, {"member": "hydrogenated amorphous silicon carbonitride (SiCN:H) with 39% H", "r²SCAN+rVV10": 1.7, "r²SCAN": 1.73, "rev-vdW-DF2": 1.61, "PBE0-D3(BJ)": 1.76}, {"member": "organosilicate glass (SiCOH) with one methyl group to each Si", "r²SCAN+rVV10": 1.82, "r²SCAN": 1.82, "rev-vdW-DF2": 1.73, "PBE0-D3(BJ)": 1.86}, {"member": "organosilicate glass (SiCOH) with one methyl group to three Si", "r²SCAN+rVV10": 1.78, "r²SCAN": 1.79, "rev-vdW-DF2": 1.77, "PBE0-D3(BJ)": 1.84}, {"member": "organosilicate glass (SiCOH) with two methyl groups to three Si", "r²SCAN+rVV10": 2.0, "r²SCAN": 2.0, "rev-vdW-DF2": 1.97, "PBE0-D3(BJ)": 2.07}, {"member": "porous organosilicate glass (SiCOH) with two methyl groups to three Si", "r²SCAN+rVV10": 2.04, "r²SCAN": 2.07, "rev-vdW-DF2": 2.01, "PBE0-D3(BJ)": 2.16}], "agreement": {"margin": 0.1, "all methods": {"on_each_member's_sign": {"agree": 6, "disagree": 0}, "on_each_pair's_order": {"agree": 11, "disagree": 0, "too_close_to_tell": 4}}, "r²SCAN against r²SCAN+rVV10": {"on_each_member's_sign": {"agree": 6, "disagree": 0}, "on_each_pair's_order": {"agree": 11, "disagree": 0, "too_close_to_tell": 4}, "mean_difference": 0.0133, "mean_absolute_difference_as_percent_of_the_mean_size": 0.7, "mean_absolute_difference_in_changes_between_members_as_percent_of_their_mean_size": 6.6}, "rev-vdW-DF2 against r²SCAN+rVV10": {"on_each_member's_sign": {"agree": 6, "disagree": 0}, "on_each_pair's_order": {"agree": 12, "disagree": 0, "too_close_to_tell": 3}, "mean_difference": -0.06, "mean_absolute_difference_as_percent_of_the_mean_size": 3.3, "mean_absolute_difference_in_changes_between_members_as_percent_of_their_mean_size": 20.3}, "PBE0-D3(BJ) against r²SCAN+rVV10": {"on_each_member's_sign": {"agree": 6, "disagree": 0}, "on_each_pair's_order": {"agree": 11, "disagree": 0, "too_close_to_tell": 4}, "mean_difference": 0.0733, "mean_absolute_difference_as_percent_of_the_mean_size": 4.1, "mean_absolute_difference_in_changes_between_members_as_percent_of_their_mean_size": 13.7}}}, {"quantity": "the lowest energy of reaction, in eV", "methods_and_checks": ["Plane-wave PAW DFT in VASP 6.6.1, at Γ, in periodic amorphous cells with no surface, which a learned potential quenched or annealed and DFT relaxed. The learned potential PET-MAD searched the bonds, and r²SCAN+rVV10 repeated a few. The other methods are single points at its structures. A molecule H–Y splits across a bond M–X, to give M–Y and X–H. It reacts, with no second one to help it, and energies have no zero-point term. A top is a path's highest saddle, and its barrier counts from the lowest minimum found before it, inside the film. A lowest value is among the few bonds that DFT repeated, and a typical one is a mean over about three near the potential's median. Energies over the free gas include the strain of making room in a cell of fixed volume, which a surface would spare, and which can outweigh the bonds' own energies in a dense film or for a large molecule. At a metal, Y usually ends among several cations, of which M is only one and needn't be the nearest, so a film's different bonds can give much the same products. In a silicate X may have no second Si, so that the reaction there cuts no bridge between two Si. These reactions missed our thin check against measurements: the lowest energies of reaction were about 1.1 eV (530%) too low, the measured ones lay between our lowest and typical ones, and one of three orders was wrong. In small molecules all four functionals put such tops about 0.2 eV (15%) under CCSD(T)'s, so their agreement doesn't bound the error. A typical value is also unsure by about 0.2 eV (11 to 27%), from the choice of bonds. In films with a metal, a harder search moved values by up to 0.4 eV (about half their size), and a large molecule's typical ones by far more."], "members": [{"member": "hydrogenated amorphous silicon carbide (SiC:H) with 42% H", "r²SCAN+rVV10": -1.48, "r²SCAN": -1.39, "rev-vdW-DF2": -1.39, "PBE0-D3(BJ)": -1.35}, {"member": "hydrogenated amorphous silicon carbonitride (SiCN:H) with 39% H", "r²SCAN+rVV10": -1.56, "r²SCAN": -1.47, "rev-vdW-DF2": -1.46, "PBE0-D3(BJ)": -1.43}, {"member": "organosilicate glass (SiCOH) with one methyl group to each Si", "r²SCAN+rVV10": -1.4, "r²SCAN": -1.32, "rev-vdW-DF2": -1.3, "PBE0-D3(BJ)": -1.28}, {"member": "organosilicate glass (SiCOH) with one methyl group to three Si", "r²SCAN+rVV10": -1.41, "r²SCAN": -1.34, "rev-vdW-DF2": -1.3, "PBE0-D3(BJ)": -1.27}, {"member": "organosilicate glass (SiCOH) with two methyl groups to three Si", "r²SCAN+rVV10": -1.42, "r²SCAN": -1.34, "rev-vdW-DF2": -1.35, "PBE0-D3(BJ)": -1.31}, {"member": "porous organosilicate glass (SiCOH) with two methyl groups to three Si", "r²SCAN+rVV10": -1.3, "r²SCAN": -1.23, "rev-vdW-DF2": -1.18, "PBE0-D3(BJ)": -1.18}], "agreement": {"margin": 0.1, "all methods": {"on_each_member's_sign": {"agree": 6, "disagree": 0}, "on_each_pair's_order": {"agree": 6, "disagree": 0, "too_close_to_tell": 9}}, "r²SCAN against r²SCAN+rVV10": {"on_each_member's_sign": {"agree": 6, "disagree": 0}, "on_each_pair's_order": {"agree": 7, "disagree": 0, "too_close_to_tell": 8}, "mean_difference": 0.08, "mean_absolute_difference_as_percent_of_the_mean_size": 5.6, "mean_absolute_difference_in_changes_between_members_as_percent_of_their_mean_size": 10.3}, "rev-vdW-DF2 against r²SCAN+rVV10": {"on_each_member's_sign": {"agree": 6, "disagree": 0}, "on_each_pair's_order": {"agree": 7, "disagree": 0, "too_close_to_tell": 8}, "mean_difference": 0.0983, "mean_absolute_difference_as_percent_of_the_mean_size": 6.9, "mean_absolute_difference_in_changes_between_members_as_percent_of_their_mean_size": 20.0}, "PBE0-D3(BJ) against r²SCAN+rVV10": {"on_each_member's_sign": {"agree": 6, "disagree": 0}, "on_each_pair's_order": {"agree": 6, "disagree": 0, "too_close_to_tell": 9}, "mean_difference": 0.125, "mean_absolute_difference_as_percent_of_the_mean_size": 8.8, "mean_absolute_difference_in_changes_between_members_as_percent_of_their_mean_size": 12.3}}}, {"quantity": "a typical top over the free gas, in eV", "methods_and_checks": ["Plane-wave PAW DFT in VASP 6.6.1, at Γ, in periodic amorphous cells with no surface, which a learned potential quenched or annealed and DFT relaxed. The learned potential PET-MAD searched the bonds, and r²SCAN+rVV10 repeated a few. The other methods are single points at its structures. A molecule H–Y splits across a bond M–X, to give M–Y and X–H. It reacts, with no second one to help it, and energies have no zero-point term. A top is a path's highest saddle, and its barrier counts from the lowest minimum found before it, inside the film. A lowest value is among the few bonds that DFT repeated, and a typical one is a mean over about three near the potential's median. Energies over the free gas include the strain of making room in a cell of fixed volume, which a surface would spare, and which can outweigh the bonds' own energies in a dense film or for a large molecule. At a metal, Y usually ends among several cations, of which M is only one and needn't be the nearest, so a film's different bonds can give much the same products. In a silicate X may have no second Si, so that the reaction there cuts no bridge between two Si. These reactions missed our thin check against measurements: the lowest energies of reaction were about 1.1 eV (530%) too low, the measured ones lay between our lowest and typical ones, and one of three orders was wrong. In small molecules all four functionals put such tops about 0.2 eV (15%) under CCSD(T)'s, so their agreement doesn't bound the error. A typical value is also unsure by about 0.2 eV (11 to 27%), from the choice of bonds. In films with a metal, a harder search moved values by up to 0.4 eV (about half their size), and a large molecule's typical ones by far more."], "members": [{"member": "hydrogenated amorphous silicon carbide (SiC:H) with 42% H", "note": "It's over 3 bonds.", "r²SCAN+rVV10": 2.57, "r²SCAN": 3.0, "rev-vdW-DF2": 2.57, "PBE0-D3(BJ)": 2.64}, {"member": "hydrogenated amorphous silicon carbonitride (SiCN:H) with 39% H", "note": "It's over 3 bonds.", "r²SCAN+rVV10": 1.78, "r²SCAN": 2.14, "rev-vdW-DF2": 1.73, "PBE0-D3(BJ)": 1.93}, {"member": "organosilicate glass (SiCOH) with one methyl group to each Si", "note": "It's over 3 bonds.", "r²SCAN+rVV10": 1.86, "r²SCAN": 2.21, "rev-vdW-DF2": 1.9, "PBE0-D3(BJ)": 2.03}, {"member": "organosilicate glass (SiCOH) with one methyl group to three Si", "note": "It's over 3 bonds.", "r²SCAN+rVV10": 1.54, "r²SCAN": 1.87, "rev-vdW-DF2": 1.59, "PBE0-D3(BJ)": 1.7}, {"member": "organosilicate glass (SiCOH) with two methyl groups to three Si", "note": "It's over 3 bonds.", "r²SCAN+rVV10": 1.74, "r²SCAN": 2.08, "rev-vdW-DF2": 1.76, "PBE0-D3(BJ)": 1.89}, {"member": "porous organosilicate glass (SiCOH) with two methyl groups to three Si", "note": "It's over 3 bonds.", "r²SCAN+rVV10": 1.62, "r²SCAN": 1.87, "rev-vdW-DF2": 1.62, "PBE0-D3(BJ)": 1.77}], "agreement": {"margin": 0.1, "all methods": {"on_each_member's_sign": {"agree": 6, "disagree": 0}, "on_each_pair's_order": {"agree": 12, "disagree": 0, "too_close_to_tell": 3}}, "r²SCAN against r²SCAN+rVV10": {"on_each_member's_sign": {"agree": 6, "disagree": 0}, "on_each_pair's_order": {"agree": 12, "disagree": 0, "too_close_to_tell": 3}, "mean_difference": 0.343, "mean_absolute_difference_as_percent_of_the_mean_size": 18.5, "mean_absolute_difference_in_changes_between_members_as_percent_of_their_mean_size": 16.9}, "rev-vdW-DF2 against r²SCAN+rVV10": {"on_each_member's_sign": {"agree": 6, "disagree": 0}, "on_each_pair's_order": {"agree": 12, "disagree": 0, "too_close_to_tell": 3}, "mean_difference": 0.01, "mean_absolute_difference_as_percent_of_the_mean_size": 1.4, "mean_absolute_difference_in_changes_between_members_as_percent_of_their_mean_size": 10.8}, "PBE0-D3(BJ) against r²SCAN+rVV10": {"on_each_member's_sign": {"agree": 6, "disagree": 0}, "on_each_pair's_order": {"agree": 12, "disagree": 0, "too_close_to_tell": 3}, "mean_difference": 0.142, "mean_absolute_difference_as_percent_of_the_mean_size": 7.7, "mean_absolute_difference_in_changes_between_members_as_percent_of_their_mean_size": 9.0}}}, {"quantity": "a typical barrier, in eV", "methods_and_checks": ["Plane-wave PAW DFT in VASP 6.6.1, at Γ, in periodic amorphous cells with no surface, which a learned potential quenched or annealed and DFT relaxed. The learned potential PET-MAD searched the bonds, and r²SCAN+rVV10 repeated a few. The other methods are single points at its structures. A molecule H–Y splits across a bond M–X, to give M–Y and X–H. It reacts, with no second one to help it, and energies have no zero-point term. A top is a path's highest saddle, and its barrier counts from the lowest minimum found before it, inside the film. A lowest value is among the few bonds that DFT repeated, and a typical one is a mean over about three near the potential's median. Energies over the free gas include the strain of making room in a cell of fixed volume, which a surface would spare, and which can outweigh the bonds' own energies in a dense film or for a large molecule. At a metal, Y usually ends among several cations, of which M is only one and needn't be the nearest, so a film's different bonds can give much the same products. In a silicate X may have no second Si, so that the reaction there cuts no bridge between two Si. These reactions missed our thin check against measurements: the lowest energies of reaction were about 1.1 eV (530%) too low, the measured ones lay between our lowest and typical ones, and one of three orders was wrong. In small molecules all four functionals put such tops about 0.2 eV (15%) under CCSD(T)'s, so their agreement doesn't bound the error. A typical value is also unsure by about 0.2 eV (11 to 27%), from the choice of bonds. In films with a metal, a harder search moved values by up to 0.4 eV (about half their size), and a large molecule's typical ones by far more."], "members": [{"member": "hydrogenated amorphous silicon carbide (SiC:H) with 42% H", "note": "It's over 3 bonds.", "r²SCAN+rVV10": 2.25, "r²SCAN": 2.26, "rev-vdW-DF2": 2.08, "PBE0-D3(BJ)": 2.36}, {"member": "hydrogenated amorphous silicon carbonitride (SiCN:H) with 39% H", "note": "It's over 3 bonds.", "r²SCAN+rVV10": 2.41, "r²SCAN": 2.44, "rev-vdW-DF2": 2.31, "PBE0-D3(BJ)": 2.53}, {"member": "organosilicate glass (SiCOH) with one methyl group to each Si", "note": "It's over 3 bonds.", "r²SCAN+rVV10": 2.07, "r²SCAN": 2.08, "rev-vdW-DF2": 2.01, "PBE0-D3(BJ)": 2.17}, {"member": "organosilicate glass (SiCOH) with one methyl group to three Si", "note": "It's over 3 bonds.", "r²SCAN+rVV10": 1.92, "r²SCAN": 1.94, "rev-vdW-DF2": 1.88, "PBE0-D3(BJ)": 2.0}, {"member": "organosilicate glass (SiCOH) with two methyl groups to three Si", "note": "It's over 3 bonds.", "r²SCAN+rVV10": 2.07, "r²SCAN": 2.1, "rev-vdW-DF2": 1.97, "PBE0-D3(BJ)": 2.15}, {"member": "porous organosilicate glass (SiCOH) with two methyl groups to three Si", "note": "It's over 3 bonds.", "r²SCAN+rVV10": 2.13, "r²SCAN": 2.15, "rev-vdW-DF2": 2.1, "PBE0-D3(BJ)": 2.26}], "agreement": {"margin": 0.1, "all methods": {"on_each_member's_sign": {"agree": 6, "disagree": 0}, "on_each_pair's_order": {"agree": 9, "disagree": 0, "too_close_to_tell": 6}}, "r²SCAN against r²SCAN+rVV10": {"on_each_member's_sign": {"agree": 6, "disagree": 0}, "on_each_pair's_order": {"agree": 12, "disagree": 0, "too_close_to_tell": 3}, "mean_difference": 0.02, "mean_absolute_difference_as_percent_of_the_mean_size": 0.9, "mean_absolute_difference_in_changes_between_members_as_percent_of_their_mean_size": 5.2}, "rev-vdW-DF2 against r²SCAN+rVV10": {"on_each_member's_sign": {"agree": 6, "disagree": 0}, "on_each_pair's_order": {"agree": 9, "disagree": 0, "too_close_to_tell": 6}, "mean_difference": -0.0833, "mean_absolute_difference_as_percent_of_the_mean_size": 3.9, "mean_absolute_difference_in_changes_between_members_as_percent_of_their_mean_size": 30.2}, "PBE0-D3(BJ) against r²SCAN+rVV10": {"on_each_member's_sign": {"agree": 6, "disagree": 0}, "on_each_pair's_order": {"agree": 11, "disagree": 0, "too_close_to_tell": 4}, "mean_difference": 0.103, "mean_absolute_difference_as_percent_of_the_mean_size": 4.8, "mean_absolute_difference_in_changes_between_members_as_percent_of_their_mean_size": 12.5}}}, {"quantity": "a typical energy of reaction, in eV", "methods_and_checks": ["Plane-wave PAW DFT in VASP 6.6.1, at Γ, in periodic amorphous cells with no surface, which a learned potential quenched or annealed and DFT relaxed. The learned potential PET-MAD searched the bonds, and r²SCAN+rVV10 repeated a few. The other methods are single points at its structures. A molecule H–Y splits across a bond M–X, to give M–Y and X–H. It reacts, with no second one to help it, and energies have no zero-point term. A top is a path's highest saddle, and its barrier counts from the lowest minimum found before it, inside the film. A lowest value is among the few bonds that DFT repeated, and a typical one is a mean over about three near the potential's median. Energies over the free gas include the strain of making room in a cell of fixed volume, which a surface would spare, and which can outweigh the bonds' own energies in a dense film or for a large molecule. At a metal, Y usually ends among several cations, of which M is only one and needn't be the nearest, so a film's different bonds can give much the same products. In a silicate X may have no second Si, so that the reaction there cuts no bridge between two Si. These reactions missed our thin check against measurements: the lowest energies of reaction were about 1.1 eV (530%) too low, the measured ones lay between our lowest and typical ones, and one of three orders was wrong. In small molecules all four functionals put such tops about 0.2 eV (15%) under CCSD(T)'s, so their agreement doesn't bound the error. A typical value is also unsure by about 0.2 eV (11 to 27%), from the choice of bonds. In films with a metal, a harder search moved values by up to 0.4 eV (about half their size), and a large molecule's typical ones by far more."], "members": [{"member": "hydrogenated amorphous silicon carbide (SiC:H) with 42% H", "note": "It's over 3 bonds.", "r²SCAN+rVV10": -1.27, "r²SCAN": -1.18, "rev-vdW-DF2": -1.16, "PBE0-D3(BJ)": -1.16}, {"member": "hydrogenated amorphous silicon carbonitride (SiCN:H) with 39% H", "note": "It's over 3 bonds.", "r²SCAN+rVV10": -1.35, "r²SCAN": -1.28, "rev-vdW-DF2": -1.27, "PBE0-D3(BJ)": -1.23}, {"member": "organosilicate glass (SiCOH) with one methyl group to each Si", "note": "It's over 3 bonds.", "r²SCAN+rVV10": -1.26, "r²SCAN": -1.19, "rev-vdW-DF2": -1.16, "PBE0-D3(BJ)": -1.15}, {"member": "organosilicate glass (SiCOH) with one methyl group to three Si", "note": "It's over 3 bonds.", "r²SCAN+rVV10": -1.27, "r²SCAN": -1.2, "rev-vdW-DF2": -1.16, "PBE0-D3(BJ)": -1.15}, {"member": "organosilicate glass (SiCOH) with two methyl groups to three Si", "note": "It's over 3 bonds.", "r²SCAN+rVV10": -1.27, "r²SCAN": -1.2, "rev-vdW-DF2": -1.19, "PBE0-D3(BJ)": -1.15}, {"member": "porous organosilicate glass (SiCOH) with two methyl groups to three Si", "note": "It's over 3 bonds.", "r²SCAN+rVV10": -1.23, "r²SCAN": -1.18, "rev-vdW-DF2": -1.13, "PBE0-D3(BJ)": -1.12}], "agreement": {"margin": 0.1, "all methods": {"on_each_member's_sign": {"agree": 6, "disagree": 0}, "on_each_pair's_order": {"agree": 0, "disagree": 0, "too_close_to_tell": 15}}, "r²SCAN against r²SCAN+rVV10": {"on_each_member's_sign": {"agree": 6, "disagree": 0}, "on_each_pair's_order": {"agree": 0, "disagree": 0, "too_close_to_tell": 15}, "mean_difference": 0.07, "mean_absolute_difference_as_percent_of_the_mean_size": 5.5, "mean_absolute_difference_in_changes_between_members_as_percent_of_their_mean_size": null}, "rev-vdW-DF2 against r²SCAN+rVV10": {"on_each_member's_sign": {"agree": 6, "disagree": 0}, "on_each_pair's_order": {"agree": 1, "disagree": 0, "too_close_to_tell": 14}, "mean_difference": 0.0967, "mean_absolute_difference_as_percent_of_the_mean_size": 7.6, "mean_absolute_difference_in_changes_between_members_as_percent_of_their_mean_size": null}, "PBE0-D3(BJ) against r²SCAN+rVV10": {"on_each_member's_sign": {"agree": 6, "disagree": 0}, "on_each_pair's_order": {"agree": 1, "disagree": 0, "too_close_to_tell": 14}, "mean_difference": 0.115, "mean_absolute_difference_as_percent_of_the_mean_size": 9.0, "mean_absolute_difference_in_changes_between_members_as_percent_of_their_mean_size": null}}}]}